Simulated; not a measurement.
{"formula": "La6Sb2Te3Se", "space_group": "C2/m", "property": "Bader charges", "method": {"name": "r²SCAN+rVV10, with Bader's analysis of the density", "program": "our DFT code", "known_error": "In our tests on over 100 crystals, our DFT code's and VASP's mean charges of an element differed by 0.01 e in the median, and by about 0.3 e at most, in perchlorates, where our DFT code's match a calculation with all the electrons."}, "notes": ["A Bader charge is not an oxidation state: in a salt it's usually smaller, and in an alloy it also counts how the atoms share the space.", "Our own script averages the atoms' charges, and gives any maximum of the density on a bond between two like atoms of a non-metal or metalloid to those atoms.", "Electrons between the atoms, as in an electride, count as an atom's unless the density has a maximum there.", "The values leave out spin–orbit coupling."], "values": {"mean_charges_e": {"La": 1.54, "Sb": -1.72, "Te": -1.41, "Se": -1.56}, "mean_basin_volumes_Å3": {"La": 24.5, "Sb": 43.1, "Te": 43.2, "Se": 34.9}}, "structure": {"cell": {"a": 19.848, "b": 4.535, "c": 9.107, "beta": 103.76}, "sites": [["La", "4i", 0.1592, 0, 0.5837], ["La", "4i", 0.1684, 0, 0.079], ["La", "4i", 0.4997, 0, 0.2676], ["Sb", "4i", 0.3346, 0, 0.1682], ["Te", "2a", 0, 0, 0], ["Te", "4i", 0.3309, 0, 0.6653], ["Se", "2c", 0, 0, 0.5]], "relaxed_in": "r²SCAN+rVV10", "starting_structure": "a calculated one from the Alexandria database"}, "ground_state": {"method": "r²SCAN+rVV10", "program": "our DFT code", "energy_above_hull_meV_per_atom": 12, "magnetic_order": "none"}, "run_times": {"this_property": ["Our DFT code, r²SCAN+rVV10 single point with Bader charges (12 atoms, 240 k-points): 35 s on 16 vCPUs (AMD EPYC)."]}}